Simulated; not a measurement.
{"formula": "SrNiO3", "space_group": "P6_3/mmc", "property": "electronic permittivity and Born charges", "method": {"name": "HSE06 perturbation theory, with the ions held, on the structure from r²SCAN+U (U = 2.4 eV on Ni)", "program": "dft", "known_error": "In our tests of HSE06 on 19 crystals without moments, the electronic permittivity was typically 2% from the measured one, and at worst 35% too low."}, "notes": ["The indices and the reflectance, at normal incidence, hold well below the gap and above the vibrations, and the polarisability is by Clausius and Mossotti's relation. A single permittivity is a mean over directions, and the single index and the reflectance follow from the mean electronic permittivity. The principal indices are listed lowest first, and the birefringence is their spread.", "Tensors have x along a and y in the plane of a and b, and a Born tensor is that of the atom at its site's listed position, with a row for each direction of the field.", "The remaining notes are on the crystal's structure and ground state.", "In a compound of low-spin Fe, Co or Ni without moments, the gap in r²SCAN+U can be too wide as well as too narrow."], "caution": "Some of these results are doubtful; see the notes after them.", "values": {"electronic_permittivity": 5.3, "refractive_index": 2.3, "principal_refractive_indices": [2.02, 2.02, 2.782], "birefringence": 0.762, "reflectance_below_the_gap": 0.156, "electronic_polarisability_Å3_per_formula_unit": 8.34, "electronic_permittivity_tensor": [[4.08, 0, 0], [0, 4.08, 0], [0, 0, 7.74]], "born_charges_e": [{"site": "Sr", "mean": 2.9, "tensor": [[2.99, 0, 0], [0, 2.99, 0], [0, 0, 2.7]]}, {"site": "Ni", "mean": 2.67, "tensor": [[1.25, 0, 0], [0, 1.25, 0], [0, 0, 5.5]]}, {"site": "O", "mean": -1.85, "tensor": [[-0.89, 0, 0], [0, -1.94, 0], [0, 0, -2.74]]}]}, "structure": {"cell": {"a": 5.379, "c": 4.734}, "sites": [["Sr", "2c", "1/3", "2/3", 0.25], ["Ni", "2a", 0, 0, 0], ["O", "6h", 0.8459, 0.6918, 0.25]], "relaxed_in": "r²SCAN+U (U = 2.4 eV on Ni)", "starting_structure": "a calculated one from the Materials Cloud three-dimensional crystals database, as copied in the data set Massive Atomic Diversity"}, "ground_state": {"method": "r²SCAN+U", "program": "dft", "energy_above_hull_meV_per_atom": 17, "magnetic_order": "none"}, "notes_on_the_results": {"notes": ["The structure's stability wasn't tested in HSE06. In r²SCAN+U a vibration at Γ is imaginary, at 46i cm⁻¹.", "The remaining notes are on the crystal's structure and ground state.", "The crystal lies 17 meV per atom above another structure of this formula, one from our own calculations in space group Pnma."]}, "run_times": {"this_property": ["HSE06 single point (10 atoms, 4×4×4 k-mesh): 24 s on 16 vCPUs (Intel Xeon).", "HSE06 DFPT permittivity and Born charges with their ground state (10 atoms, 4×4×4 k-mesh): 2.3 min on 16 vCPUs (Intel Xeon).", "Together these used 44 vCPU-minutes."]}}